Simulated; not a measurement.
{"formula": "Hf3B4", "space_group": "Immm", "property": "Raman spectrum", "method": {"name": "harmonic modes at Γ, from force constants by perturbation theory in r²SCAN", "program": "The DFT code, with our own scripts for the modes and their symmetries", "known_error": "In our tests on 8 metals, half of 23 measured Raman lines were met within 2.1%, but three were 13 to 15% off."}, "notes": ["Only a few kinds of bond are examined in naming a mode's motion, so it may also stretch others.", "The lines' areas aren't calculated.", "The k-points can move a metal's low modes far: in our tests a denser mesh raised one by half in one metal, and made a large imaginary one real in another.", "The values leave out spin–orbit coupling."], "caution": "Some of these results are doubtful; see the notes after them.", "structure": {"cell": {"a": 3.18, "b": 3.493, "c": 14.617}, "sites": [["Hf", "2a", 0, 0, 0], ["Hf", "4j", 0.5, 0, 0.1834], ["B", "4i", 0, 0, 0.4373], ["B", "4j", 0.5, 0, 0.3721]], "relaxed_in": "r²SCAN", "starting_structure": "a calculated one, made by putting other elements into a structure from the Materials Project or the Crystallography Open Database and relaxing it with the learned potential PET-OMat"}, "values": {"lines_allowed_by_symmetry": 9, "strongest_line_cm-1": null, "strongest_line_percent_of_area": null, "strongest_line_efficiency_1e-9_per_cm_per_sr": null, "total_efficiency_1e-9_per_cm_per_sr": null, "lines": [{"frequency_cm-1": 152, "symmetry": "B2g", "kinetic_energy_and_motion": "Hf 98%"}, {"frequency_cm-1": 153, "symmetry": "B3g", "kinetic_energy_and_motion": "Hf 98%"}, {"frequency_cm-1": 171, "symmetry": "Ag", "kinetic_energy_and_motion": "Hf 100%"}, {"frequency_cm-1": 476, "symmetry": "B2g", "kinetic_energy_and_motion": "B 98%"}, {"frequency_cm-1": 494, "symmetry": "Ag", "kinetic_energy_and_motion": "B 100%"}, {"frequency_cm-1": 510, "symmetry": "B3g", "kinetic_energy_and_motion": "B 98%"}, {"frequency_cm-1": 553, "symmetry": "B3g", "kinetic_energy_and_motion": "B 100%"}, {"frequency_cm-1": 712, "symmetry": "B2g", "kinetic_energy_and_motion": "B 100%; stretches B–B"}, {"frequency_cm-1": 735, "symmetry": "Ag", "kinetic_energy_and_motion": "B 100%; stretches B–B"}], "optical_modes_by_where_symmetry_allows_them": {"Raman": "3Ag + 3B2g + 3B3g", "infrared": "3B1u + 3B2u + 3B3u"}}, "ground_state": {"method": "r²SCAN", "program": "dft", "energy_above_hull_meV_per_atom": 9, "magnetic_order": "none"}, "notes_on_the_results": {"notes": ["In r²SCAN the crystal has no gap, so any laser would be in resonance.", "A separate calculation of its harmonic spectrum, by frozen waves, found no imaginary mode at its own wavevectors."]}, "run_times": {"this_property": ["r²SCAN DFPT Γ-point phonons with their ground state (7 atoms, 1,152 k-points): 19 min on 16 vCPUs (Intel Xeon)."]}}